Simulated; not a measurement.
{"conductor": "Rh (fcc)", "boundary": "Σ5 (001) twist boundary", "disorientation_deg": 36.9, "guest": "Sn", "series": ["The resistance that guests add to the Σ5 (001) twist boundary of Rh (fcc)", "The resistance that Sn adds to conductors' grain boundaries"], "method": "Landauer transmission at zero bias between two semi-infinite perfect crystals, from plane-wave PAW DFT in our DFT code, in r²SCAN, PBEsol and LAK (the meta-GGA of Lebeda, Aschebrock and Kümmel), all on one structure. The junction's potential comes from a slab of 140 atoms, with about 15 Å or more of each crystal, k-points that span 38 Å or more, a Gaussian smearing of 0.1 eV and no search for lower electronic states. Each crystal's potential comes from a bulk run of its own. The plane waves fade out smoothly around 450 eV in r²SCAN, 360 eV in PBEsol and 570 eV in LAK. The conductance per area, G, is averaged over the electrons' energies at 300 K, with the atoms at rest, and is summed over 560 inequivalent k-points in r²SCAN, which the program refined. With G₁ and G₂ the perfect crystals' ballistic conductances, the specific resistance is 1/G − (1/G₁ + 1/G₂)/2, a formula that takes the arriving electrons' directions to be randomised. 1 fΩ m² is 10⁻¹⁵ Ω m². Those sizes and methods are of the cell with 2.77 guests per nm². The clean boundary has the same cutoffs, in its own repeat.", "structure_found_by": "The clean boundary is flat, ordered and at 0 K. 1,241 trials on interatomic potentials, ranked by the learned potential PET-MAD, proposed its forms. r²SCAN relaxed the best in a periodic bicrystal, whose boundaries are about 15 Å apart, and this is the lowest that ended soundly, or the simplest that ties with it. It was then set between two perfect crystals at r²SCAN's lattice, which were held at the offset of that bicrystal's grains, and r²SCAN relaxed the 23 Å between them again, in a slab with about 7 Å or more of each. At 1.38 guests per nm², a learned potential proposed the guest's sites, r²SCAN relaxed 7 of them, and the lowest sound one was taken. Each denser cell starts from that site in a smaller repeat, with no new search, so it needn't be the lowest form at its coverage, and whether it would form wasn't calculated. Every cell was relaxed as a bicrystal with guests at one of its two boundaries, whose grains could part and slide, and then between perfect crystals as the clean one was. The guests are an ordered array, and not a random one. The dilute guest had no moment over 0.1 μB, so no cell has spin.", "tests": "On 15 ordered grain boundaries in 11 conductors, 25 Å of each crystal in the slab changed the resistance by at most 0.5%. Relaxing a region about 10 Å thicker around each of those boundaries changed its resistance by at most 2%. As a second code, SIESTA with TBtrans repeated 200 of our smaller ordered boundaries in PBEsol, on the same structures and by the same formula. Of those, 95 had a guest, and 183 were drawn at random. It gave no result on 2 more. Our DFT code's whole resistance differed from SIESTA's by a median 1.3%, and by at most 20%. In seven null tests, in which the guest was the host's own atom in a shaken supercell, the resistance came within 1.5% of the clean boundary's, and our margin for a real change is twice that. Without the refined run, what the guests add in the main method moved by a median 0.2% of the clean boundary's resistance, and by at most 3%, in 51 cells of 19 cases. A null test at copper's coherent twin was then 3.6% off, so without that run the margin is 7% at a boundary that reflects under a tenth.", "lab_check": "We found no usable measurement of what a known amount of an impurity adds to a boundary's resistance. On elemental metals' clean boundaries this method missed its lab check, as in earlier studies, since real polycrystals resisted up to several times as much.", "the_dilute_site": {"about": "In r²SCAN, PBEsol and RPBE, on r²SCAN's structures, scaled to each method's lattice, at a fixed length and at 0 K. A negative energy favours the boundary over the guest's lowest site in the bulk. In 20 tests, twice the area moved such an energy by about 0.04 eV on average (3 to 6% of the mean size), and by 0.2 eV at most. The lab check above isn't of these energies.", "sort": "in place of Rh", "distance_from_the_boundary's_plane_A": 0.88, "segregation_energy_eV": {"r²SCAN": -0.54, "PBEsol": -0.61, "RPBE": -0.52}}, "by_coverage": [{"guests_per_nm2": 1.38, "guests'_spacing_along_their_rows_and_between_those_A": [8.5, 8.5], "doubts": ["Some of these results are doubtful; see the notes after them."], "results": {"r²SCAN": {"specific_resistance_fOhm_m2": 0.473, "conductance_per_fOhm_m2": 1.12, "perfect_crystal's_ballistic_conductance_per_fOhm_m2": 2.38, "percent_of_channels_reflected": 53.0, "percent_that_must_reflect_for_want_of_a_channel_at_the_same_wavevector_of_this_cell": 3.0, "program's_estimate_of_the_k_sum's_error_in_the_conductance_percent": 0.9}, "PBEsol": {"specific_resistance_fOhm_m2": 0.491, "conductance_per_fOhm_m2": 1.094, "perfect_crystal's_ballistic_conductance_per_fOhm_m2": 2.37, "percent_of_channels_reflected": 53.7, "percent_that_must_reflect_for_want_of_a_channel_at_the_same_wavevector_of_this_cell": 3.0, "program's_estimate_of_the_k_sum's_error_in_the_conductance_percent": 1.0}, "LAK": {"specific_resistance_fOhm_m2": 0.452, "conductance_per_fOhm_m2": 1.151, "perfect_crystal's_ballistic_conductance_per_fOhm_m2": 2.4, "percent_of_channels_reflected": 52.0, "percent_that_must_reflect_for_want_of_a_channel_at_the_same_wavevector_of_this_cell": 3.0, "program's_estimate_of_the_k_sum's_error_in_the_conductance_percent": 1.0}}, "clean_boundary's_specific_resistance_fOhm_m2": {"r²SCAN": 0.398, "PBEsol": 0.421, "LAK": 0.375}, "added_resistance_fOhm_m2": {"r²SCAN": 0.075, "PBEsol": 0.07, "LAK": 0.077}, "added_as_percent_of_the_clean": {"r²SCAN": 19, "PBEsol": 17, "LAK": 21}, "agreement": "All 3 methods with a value have it raise the resistance, by 17% to 21%.", "in_r²SCAN": {"guest's_neighbours_within_1.25_times_its_shortest_bonds_A": {"Rh": [2.78, 2.78, 2.78, 2.78, 2.8, 2.8, 2.8, 2.8, 2.84, 2.84, 2.84, 2.84]}, "widening_over_the_clean_boundary_A": 0.04, "grains'_slide_from_the_start_A": 0.0, "largest_change_in_a_distance_under_3.5_A_from_the_start_A": 0.01, "guest's_Bader_charge_e": 0.83}, "notes_on_the_results": {"doubts": ["In r²SCAN and PBEsol and LAK this cell or the clean one lacks the second, refined self-consistent run, so their difference is less sure."]}}, {"guests_per_nm2": 2.77, "guests'_spacing_along_their_rows_and_between_those_A": [6.0, 6.0], "doubts": ["Some of these results are doubtful; see the notes after them."], "results": {"r²SCAN": {"specific_resistance_fOhm_m2": 0.579, "conductance_per_fOhm_m2": 1.001, "perfect_crystal's_ballistic_conductance_per_fOhm_m2": 2.38, "percent_of_channels_reflected": 57.9, "percent_that_must_reflect_for_want_of_a_channel_at_the_same_wavevector_of_this_cell": 5.0, "program's_estimate_of_the_k_sum's_error_in_the_conductance_percent": 0.8}, "PBEsol": {"specific_resistance_fOhm_m2": 0.595, "conductance_per_fOhm_m2": 0.9823, "perfect_crystal's_ballistic_conductance_per_fOhm_m2": 2.36, "percent_of_channels_reflected": 58.4, "percent_that_must_reflect_for_want_of_a_channel_at_the_same_wavevector_of_this_cell": 5.0, "program's_estimate_of_the_k_sum's_error_in_the_conductance_percent": 0.8}, "LAK": {"specific_resistance_fOhm_m2": 0.562, "conductance_per_fOhm_m2": 1.022, "perfect_crystal's_ballistic_conductance_per_fOhm_m2": 2.4, "percent_of_channels_reflected": 57.4, "percent_that_must_reflect_for_want_of_a_channel_at_the_same_wavevector_of_this_cell": 4.0, "program's_estimate_of_the_k_sum's_error_in_the_conductance_percent": 0.9}}, "clean_boundary's_specific_resistance_fOhm_m2": {"r²SCAN": 0.398, "PBEsol": 0.421, "LAK": 0.375}, "added_resistance_fOhm_m2": {"r²SCAN": 0.181, "PBEsol": 0.174, "LAK": 0.187}, "added_as_percent_of_the_clean": {"r²SCAN": 45, "PBEsol": 41, "LAK": 50}, "agreement": "All 3 methods with a value have it raise the resistance, by 41% to 50%.", "in_r²SCAN": {"guest's_neighbours_within_1.25_times_its_shortest_bonds_A": {"Rh": [2.77, 2.77, 2.77, 2.77, 2.81, 2.81, 2.82, 2.82, 2.87, 2.87, 2.87, 2.87]}, "widening_over_the_clean_boundary_A": 0.09, "grains'_slide_from_the_start_A": 0.01, "largest_change_in_a_distance_under_3.5_A_from_the_start_A": 0.07, "guest's_Bader_charge_e": 0.82}, "notes_on_the_results": {"doubts": ["In r²SCAN and PBEsol and LAK this cell or the clean one lacks the second, refined self-consistent run, so their difference is less sure."]}}], "the_boundary": {"about": "In r²SCAN, for the clean boundary in the periodic bicrystal. A bond joins atoms within 3.24 Å. An atom is disturbed if its neighbours lie, as a root mean square, over a tenth of the shortest bond from their places in either grain.", "lattice_constants_A": [3.801, 3.801, 3.801], "energy_J_m2": 1.203, "excess_volume_A3_per_A2": 0.25, "repeat's_area_A2": 36.1, "the_boundary's_plane_is": "no mirror or glide plane", "disturbed_atoms_per_nm2": 27.7, "net_bonds_missing_per_nm2": 22.2, "shortest_distances_A": {"bicrystal": {"Rh–Rh": 2.46}, "bulk": {"Rh–Rh": 2.69}}}, "structure_at_2.77_guests_per_nm2": {"guest's_place_among_the_atoms_between_counted_from_0": 30, "repeat_in_the_plane_A": [[6.0093, 0.0, 0.0], [0.0, 6.0093, 0.0]], "lower_crystal": {"fills_the_heights_below_A": 2.979, "vectors_A": [[-1.2019, 2.4037, 0.0], [-2.4037, -1.2019, 0.0], [1.8028, -0.6009, 1.9003]], "atoms_A": [["Rh", 4.813, 2.409, 7.73]]}, "atoms_between_A": [["Rh", 1.209, 3.611, 3.927], ["Rh", 4.813, 2.409, 3.924], ["Rh", 2.408, 1.207, 3.928], ["Rh", 0.006, 0.004, 3.928], ["Rh", 3.611, 4.814, 3.928], ["Rh", 3.01, 3.009, 5.82], ["Rh", 0.608, 1.809, 5.82], ["Rh", 4.214, 0.605, 5.82], ["Rh", 1.809, 5.414, 5.821], ["Rh", 5.414, 4.212, 5.82], ["Rh", 4.814, 2.409, 7.717], ["Rh", 3.613, 4.808, 7.725], ["Rh", 0.007, 0.01, 7.725], ["Rh", 2.415, 1.207, 7.725], ["Rh", 1.204, 3.611, 7.725], ["Rh", 4.209, 0.6, 9.628], ["Rh", 1.81, 5.413, 9.624], ["Rh", 0.614, 1.803, 9.628], ["Rh", 5.42, 4.217, 9.628], ["Rh", 3.006, 3.014, 9.628], ["Rh", 4.815, 2.409, 11.506], ["Rh", 0.021, 0.005, 11.535], ["Rh", 2.411, 1.193, 11.535], ["Rh", 3.599, 4.812, 11.536], ["Rh", 1.209, 3.624, 11.536], ["Rh", 0.605, 1.81, 13.357], ["Rh", 3.015, 3.006, 13.357], ["Rh", 5.413, 4.209, 13.357], ["Rh", 4.217, 0.609, 13.356], ["Rh", 1.811, 5.413, 13.65], ["Sn", 4.817, 2.409, 15.437], ["Rh", 1.288, 1.2, 15.704], ["Rh", 0.018, 4.888, 15.705], ["Rh", 3.609, 5.938, 15.705], ["Rh", 2.339, 3.618, 15.706], ["Rh", 5.429, 0.606, 17.579], ["Rh", 0.611, 3.02, 17.58], ["Rh", 3.015, 1.798, 17.58], ["Rh", 4.207, 4.212, 17.58], ["Rh", 1.814, 5.414, 17.586], ["Rh", 2.426, 3.608, 19.485], ["Rh", 0.008, 4.801, 19.485], ["Rh", 3.62, 0.017, 19.484], ["Rh", 1.201, 1.21, 19.484], ["Rh", 4.819, 2.409, 19.485], ["Rh", 4.209, 4.212, 21.382], ["Rh", 3.016, 1.8, 21.382], ["Rh", 0.612, 3.019, 21.382], ["Rh", 1.814, 5.414, 21.388], ["Rh", 5.428, 0.606, 21.382], ["Rh", 1.214, 1.209, 23.288], ["Rh", 0.01, 4.813, 23.288], ["Rh", 4.819, 2.409, 23.287], ["Rh", 3.619, 0.005, 23.288], ["Rh", 2.415, 3.609, 23.288], ["Rh", 3.017, 1.81, 25.182], ["Rh", 1.815, 5.414, 25.189], ["Rh", 0.613, 3.008, 25.182], ["Rh", 5.419, 0.607, 25.182], ["Rh", 4.22, 4.212, 25.182]], "upper_crystal": {"fills_the_heights_above_A": 26.132, "vectors_A": [[-2.4037, 1.2019, 0.0], [-1.2019, -2.4037, 0.0], [1.8028, 0.6009, 1.9003]], "atoms_A": [["Rh", -0.588, 6.616, 21.381]]}}, "run_times": ["r²SCAN relaxation between two leads, in our DFT code (100 atoms): 15 s on one H200.", "r²SCAN relaxation of a bicrystal and its third vector, in our DFT code, 2 runs (150 atoms): 110 to 185 s each on 32 vCPUs (AMD EPYC, Intel Xeon).", "r²SCAN relaxation between two leads, in our DFT code, 2 runs (100 to 200 atoms): 507 to 624 s each on 32 vCPUs (AMD EPYC, Intel Xeon).", "r²SCAN transmission in our DFT code, 2 runs (140 to 280 atoms): 118 to 377 s each on one H100.", "PBEsol transmission in our DFT code, 3 runs (140 to 280 atoms): 114 to 254 s each on one H100.", "LAK transmission in our DFT code, 2 runs (140 to 280 atoms): 136 to 315 s each on one H100.", "r²SCAN transmission in our DFT code (140 atoms): 1,880 s on 32 vCPUs (Intel Xeon).", "LAK transmission in our DFT code (140 atoms): 3,527 s on 32 vCPUs (Intel Xeon).", "r²SCAN relaxation of a bicrystal and its third vector, in our DFT code, 2 runs (75 atoms): 55 to 262 s each on 16 vCPUs (AMD EPYC, Intel Xeon)."]}